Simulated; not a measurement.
{"formula": "PbY2CdO6", "space_group": "R3", "property": "band gap", "method": {"name": "HSE06, without phonons or spin–orbit coupling, but for the values that name the coupling", "program": "dft", "known_error": "In our tests on 31 oxides and halides of Zn, Cd, Ga, In, Ge, Sn or Sb, HSE06's gap was nearly always narrower than the measured one, by 0.55 eV on average."}, "notes": ["The change that spin–orbit coupling makes to the gap is from HSE06 made self-consistent with it."], "structure": {"cell": {"a": 5.735, "c": 15.122}, "sites": [["Pb", "3a", 0, 0, 0], ["Y", "3a", 0, 0, 0.2118], ["Y", "3a", 0, 0, 0.7104], ["Cd", "3a", 0, 0, 0.4894], ["O", "9b", 0.0133, 0.3106, 0.6061], ["O", "9b", 0.0502, 0.6729, 0.7694]], "relaxed_in": "r²SCAN", "starting_structure": "a calculated one from the Alexandria database"}, "values": {"band_gap_eV": 2.82, "gap_type": "direct", "valence_top_at": "Γ", "conduction_bottom_at": "Γ", "least_direct_gap_eV": 2.82, "band_gap_with_spin_orbit_eV": 2.81, "least_direct_gap_with_spin_orbit_eV": 2.81}, "ground_state": {"method": "r²SCAN", "program": "dft", "energy_above_hull_meV_per_atom": 38, "band_gap_eV": 1.97, "band_gap_with_spin_orbit_eV": 1.97, "magnetic_order": "none"}, "run_times": {"this_property": ["HSE06 single point with band energies, 2 runs (10 atoms): 11 s (3×3×3 k-mesh, bands at 1 k-point) and 37 s (4×4×4 k-mesh, bands at 2 k-points) on 16 vCPUs (Intel Xeon).", "HSE06+SOC single point with band energies (10 atoms, 3×3×3 k-mesh, bands at 1 k-point): 98 s on 16 vCPUs (Intel Xeon).", "Together these used 39 vCPU-minutes."]}}